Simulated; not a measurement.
{"series": "On fluorinated wurtzite ZnO(10-10), with 11.9 F per nm², AlL₃ hands one L to one Zn atom, and leaves with one of the surface's halogen atoms", "what_changes": "the ligand L", "about": "These values are gathered from the members' own records, and the series may have further members that aren't given here. A pair of members is compared in the methods that have both. The methods disagree on it if two put it in opposite orders, each by more than any stated margin, and it's otherwise too close to tell if one is within that margin. Signs are counted likewise. A percentage is null where the mean size is within the margin. Agreement between methods doesn't show that they're right.", "quantities": [{"quantity": "the saddle's energy from the gas, in eV", "methods_and_checks": ["A model of a step in thermal atomic layer etching. Materials and reagents are varied systematically, so this pair needn't be a known or workable etch. A star marks what is bound to the surface. Each gas is the one written molecule, though some would condense or form dimers, as those of Al and Ga do strongly. Plane-wave PAW DFT on slabs in the DFT code, with no zero-point terms. A learned potential proposed the structures, r²SCAN+rVV10 converged them, and any other method is a single point on those. This sort missed our check against the temperatures at which chlorosilanes begin to exchange Cl for F on fluoride powders, which tests only an order. Over 14 cases, the path's highest point over the free reagent in r²SCAN+rVV10 put 16 of 22 like pairs (73%) in the measured order, where the mark was 75% and chance gives 50%. No other reagent or sort of surface was tested. Si(CH₃)₄, which doesn't react, lay above SiCl₄ on 5 of the 5 fluorides that have both values, where the mark was 5 of 6. No single step's measured barrier was found. RPBE has no dispersion term, so can put a state that dispersion binds, as it does a large adsorbed molecule, far too high. The methods' agreement is therefore also counted without it. A search with twice the effort and another seed led DFT to a highest saddle or a product over 0.1 eV lower in 8 of 28 repeated cases (by up to 1.19 eV), and to another sort of outcome in 3. On bare oxides alone, it found a lower one in 4 of 7. "], "members": [{"member": "CH₃", "note": "F* + Al(CH₃)₃ → CH₃* + AlF(CH₃)₂. Al goes to a bridging F of the same Zn atom. The Al–F bond is already made at the path's start, and its forming may have a barrier. In r²SCAN+rVV10 this path's own products lie 0.7 eV above the saddle. No path was converged up to one of its minima, so a higher saddle may lie there. It's on the prepared surface, which can rebuild to a lower form. Its own record lists a doubt. Its saddle is very loose, or another motion's.", "r²SCAN+rVV10": -1.18, "HSE06-D3(BJ)": -1.11, "rev-vdW-DF2": -0.97, "RPBE": -0.03}, {"member": "Cl", "note": "F* + AlCl₃ → Cl* + AlFCl₂. Al goes to a bridging F that isn't bonded to that Zn atom. The path's last stretch only trades one F for another, and may not be needed. In r²SCAN+rVV10 this path's own products lie 1.2 eV above the saddle. No path was converged up to one of its minima, so a higher saddle may lie there. Other bonds have also changed by the path's end. Another bond has changed by its saddle, so its barrier may be partly another reaction's. It's on the prepared surface, which can rebuild to a lower form. Its own record lists a doubt.", "r²SCAN+rVV10": -2.01, "HSE06-D3(BJ)": -1.98, "rev-vdW-DF2": -1.67, "RPBE": -0.67, "ωB97M-V": -1.94}, {"member": "C₂H₅", "note": "F* + Al(C₂H₅)₃ → C₂H₅* + AlF(C₂H₅)₂. Al goes to a bridging F of the same Zn atom. The Al–F bond is already made at the path's start, and its forming may have a barrier. In r²SCAN+rVV10 this path's own products lie 0.7 eV above the saddle. DFT also followed a path whose top lies 0.14 eV lower. No path was converged up to one of its minima, so a higher saddle may lie there. It's on the prepared surface, which can rebuild to a lower form. The gap all but closes on the way. Its own record lists a doubt.", "r²SCAN+rVV10": -1.28, "HSE06-D3(BJ)": -1.18, "rev-vdW-DF2": -1.09, "RPBE": 0.17}, {"member": "NMe₂", "note": "F* + Al(NMe₂)₃ → NMe₂* + AlF(NMe₂)₂. NMe₂ is dimethylamide. Al goes to a bridging F that isn't bonded to that Zn atom. In r²SCAN+rVV10 this path's own products lie 0.6 eV above the saddle. In r²SCAN+rVV10 another proposed path, which the kept run didn't follow, has a saddle 0.5 eV lower. It's on the prepared surface, which can rebuild to a lower form. The gap all but closes on the way. HSE06-D3(BJ) is less sure here. Its own record lists a doubt.", "r²SCAN+rVV10": -1.68, "HSE06-D3(BJ)": -1.12, "rev-vdW-DF2": -1.5, "RPBE": 0.29}], "agreement": {"margin": 0.03, "all methods but RPBE": {"on_each_member's_sign": {"agree": 4, "disagree": 0}, "on_each_pair's_order": {"agree": 4, "disagree": 1, "too_close_to_tell": 1}}, "all methods": {"on_each_member's_sign": {"agree": 1, "disagree": 2, "too_close_to_tell": 1}, "on_each_pair's_order": {"agree": 3, "disagree": 3}}, "HSE06-D3(BJ) against r²SCAN+rVV10": {"on_each_member's_sign": {"agree": 4, "disagree": 0}, "on_each_pair's_order": {"agree": 4, "disagree": 1, "too_close_to_tell": 1}, "mean_difference": 0.19, "mean_absolute_difference_as_percent_of_the_mean_size": 12.4, "mean_absolute_difference_in_changes_between_members_as_percent_of_their_mean_size": 56.1}, "rev-vdW-DF2 against r²SCAN+rVV10": {"on_each_member's_sign": {"agree": 4, "disagree": 0}, "on_each_pair's_order": {"agree": 6, "disagree": 0}, "mean_difference": 0.23, "mean_absolute_difference_as_percent_of_the_mean_size": 15.0, "mean_absolute_difference_in_changes_between_members_as_percent_of_their_mean_size": 17.3}, "RPBE against r²SCAN+rVV10": {"on_each_member's_sign": {"agree": 1, "disagree": 2, "too_close_to_tell": 1}, "on_each_pair's_order": {"agree": 3, "disagree": 3}, "mean_difference": 1.48, "mean_absolute_difference_as_percent_of_the_mean_size": 96.1, "mean_absolute_difference_in_changes_between_members_as_percent_of_their_mean_size": 88.9}}}, {"quantity": "the adsorption energy, in eV", "methods_and_checks": ["A model of a step in thermal atomic layer etching. Materials and reagents are varied systematically, so this pair needn't be a known or workable etch. A star marks what is bound to the surface. Each gas is the one written molecule, though some would condense or form dimers, as those of Al and Ga do strongly. Plane-wave PAW DFT on slabs in the DFT code, with no zero-point terms. A learned potential proposed the structures, r²SCAN+rVV10 converged them, and any other method is a single point on those. This sort missed our check against the temperatures at which chlorosilanes begin to exchange Cl for F on fluoride powders, which tests only an order. Over 14 cases, the path's highest point over the free reagent in r²SCAN+rVV10 put 16 of 22 like pairs (73%) in the measured order, where the mark was 75% and chance gives 50%. No other reagent or sort of surface was tested. Si(CH₃)₄, which doesn't react, lay above SiCl₄ on 5 of the 5 fluorides that have both values, where the mark was 5 of 6. No single step's measured barrier was found. RPBE has no dispersion term, so can put a state that dispersion binds, as it does a large adsorbed molecule, far too high. The methods' agreement is therefore also counted without it. A search with twice the effort and another seed led DFT to a highest saddle or a product over 0.1 eV lower in 8 of 28 repeated cases (by up to 1.19 eV), and to another sort of outcome in 3. On bare oxides alone, it found a lower one in 4 of 7. "], "members": [{"member": "CH₃", "note": "F* + Al(CH₃)₃ → CH₃* + AlF(CH₃)₂. The gas is bound as an adduct, by its Al to the surface's F. It's on the prepared surface, which can rebuild to a lower form. Its own record lists a doubt.", "r²SCAN+rVV10": -1.64, "HSE06-D3(BJ)": -1.6, "rev-vdW-DF2": -1.48, "RPBE": -0.87}, {"member": "Cl", "note": "F* + AlCl₃ → Cl* + AlFCl₂. The gas is bound as an adduct, by its Al to the surface's O. A ligand has all but passed to the surface. It's on the prepared surface, which can rebuild to a lower form. Its own record lists a doubt.", "r²SCAN+rVV10": -2.24, "HSE06-D3(BJ)": -2.08, "rev-vdW-DF2": -1.61, "RPBE": -0.04, "ωB97M-V": -2.16}, {"member": "C₂H₅", "note": "F* + Al(C₂H₅)₃ → C₂H₅* + AlF(C₂H₅)₂. The gas is bound as an adduct, by its Al to the surface's F. It's on the prepared surface, which can rebuild to a lower form. The gap all but closes on the way. Its own record lists a doubt.", "r²SCAN+rVV10": -1.88, "HSE06-D3(BJ)": -1.78, "rev-vdW-DF2": -1.63, "RPBE": -0.45}, {"member": "NMe₂", "note": "F* + Al(NMe₂)₃ → NMe₂* + AlF(NMe₂)₂. NMe₂ is dimethylamide. The gas is bound as an adduct, by its Al to the surface's F. It's on the prepared surface, which can rebuild to a lower form. The gap all but closes on the way. HSE06-D3(BJ) is less sure here. Its own record lists a doubt.", "r²SCAN+rVV10": -2.54, "HSE06-D3(BJ)": -2.15, "rev-vdW-DF2": -2.36, "RPBE": -0.85}], "agreement": {"margin": 0.03, "all methods but RPBE": {"on_each_member's_sign": {"agree": 4, "disagree": 0}, "on_each_pair's_order": {"agree": 5, "disagree": 0, "too_close_to_tell": 1}}, "all methods": {"on_each_member's_sign": {"agree": 4, "disagree": 0}, "on_each_pair's_order": {"agree": 2, "disagree": 3, "too_close_to_tell": 1}}, "HSE06-D3(BJ) against r²SCAN+rVV10": {"on_each_member's_sign": {"agree": 4, "disagree": 0}, "on_each_pair's_order": {"agree": 6, "disagree": 0}, "mean_difference": 0.172, "mean_absolute_difference_as_percent_of_the_mean_size": 8.3, "mean_absolute_difference_in_changes_between_members_as_percent_of_their_mean_size": 36.3}, "rev-vdW-DF2 against r²SCAN+rVV10": {"on_each_member's_sign": {"agree": 4, "disagree": 0}, "on_each_pair's_order": {"agree": 5, "disagree": 0, "too_close_to_tell": 1}, "mean_difference": 0.305, "mean_absolute_difference_as_percent_of_the_mean_size": 14.7, "mean_absolute_difference_in_changes_between_members_as_percent_of_their_mean_size": 48.4}, "RPBE against r²SCAN+rVV10": {"on_each_member's_sign": {"agree": 4, "disagree": 0}, "on_each_pair's_order": {"agree": 2, "disagree": 3, "too_close_to_tell": 1}, "mean_difference": 1.52, "mean_absolute_difference_as_percent_of_the_mean_size": 73.4, "mean_absolute_difference_in_changes_between_members_as_percent_of_their_mean_size": 148.7}}}, {"quantity": "the reaction energy, in eV", "methods_and_checks": ["A model of a step in thermal atomic layer etching. Materials and reagents are varied systematically, so this pair needn't be a known or workable etch. A star marks what is bound to the surface. Each gas is the one written molecule, though some would condense or form dimers, as those of Al and Ga do strongly. Plane-wave PAW DFT on slabs in the DFT code, with no zero-point terms. A learned potential proposed the structures, r²SCAN+rVV10 converged them, and any other method is a single point on those. This sort missed our check against the temperatures at which chlorosilanes begin to exchange Cl for F on fluoride powders, which tests only an order. Over 14 cases, the path's highest point over the free reagent in r²SCAN+rVV10 put 16 of 22 like pairs (73%) in the measured order, where the mark was 75% and chance gives 50%. No other reagent or sort of surface was tested. Si(CH₃)₄, which doesn't react, lay above SiCl₄ on 5 of the 5 fluorides that have both values, where the mark was 5 of 6. No single step's measured barrier was found. RPBE has no dispersion term, so can put a state that dispersion binds, as it does a large adsorbed molecule, far too high. The methods' agreement is therefore also counted without it. A search with twice the effort and another seed led DFT to a highest saddle or a product over 0.1 eV lower in 8 of 28 repeated cases (by up to 1.19 eV), and to another sort of outcome in 3. On bare oxides alone, it found a lower one in 4 of 7. "], "members": [{"member": "CH₃", "note": "F* + Al(CH₃)₃ → CH₃* + AlF(CH₃)₂. It's on the prepared surface, which can rebuild to a lower form. The surface after is in the lowest form that was found with the ligand on that atom, and not the path's own. In that form the metal atom has moved by 4.5 Å, and the value includes that. In that form, 1 of the surface's own O has changed site. That state's energy includes this, on which the methods can differ much. Its own record lists a doubt.", "r²SCAN+rVV10": -0.88, "rev-vdW-DF2": -0.97, "RPBE": -0.94, "HSE06-D3(BJ)": -0.8}, {"member": "Cl", "note": "F* + AlCl₃ → Cl* + AlFCl₂. It's on the prepared surface, which can rebuild to a lower form. Its own record lists a doubt.", "r²SCAN+rVV10": -0.77, "HSE06-D3(BJ)": -0.8, "rev-vdW-DF2": -0.77, "RPBE": -0.63, "ωB97M-V": -0.76}, {"member": "C₂H₅", "note": "F* + Al(C₂H₅)₃ → C₂H₅* + AlF(C₂H₅)₂. It's on the prepared surface, which can rebuild to a lower form. The gap all but closes on the way. The surface after is in the lowest form that was found with the ligand on that atom, and not the path's own. In that form the metal atom has moved by 4.5 Å, and the value includes that. In that form, 1 of the surface's own O has changed site. That state's energy includes this, on which the methods can differ much. Its own record lists a doubt.", "r²SCAN+rVV10": -0.93, "rev-vdW-DF2": -1.02, "RPBE": -0.99, "HSE06-D3(BJ)": -0.82}, {"member": "NMe₂", "note": "F* + Al(NMe₂)₃ → NMe₂* + AlF(NMe₂)₂. NMe₂ is dimethylamide. It's on the prepared surface, which can rebuild to a lower form. The gap all but closes on the way. The surface after is in the lowest form that was found with the ligand on that atom, and not the path's own. In that form, 1 of the surface's own O has changed site. That state's energy includes this, on which the methods can differ much. r²SCAN+rVV10 chose that product, and in RPBE the path's own is lower. Its own record lists a doubt.", "r²SCAN+rVV10": -1.22, "rev-vdW-DF2": -1.12, "RPBE": -0.46, "HSE06-D3(BJ)": -1.05, "ωB97M-V": -1.24}], "agreement": {"margin": 0.03, "all methods but RPBE": {"on_each_member's_sign": {"agree": 4, "disagree": 0}, "on_each_pair's_order": {"agree": 3, "disagree": 0, "too_close_to_tell": 3}}, "all methods": {"on_each_member's_sign": {"agree": 4, "disagree": 0}, "on_each_pair's_order": {"agree": 0, "disagree": 3, "too_close_to_tell": 3}}, "rev-vdW-DF2 against r²SCAN+rVV10": {"on_each_member's_sign": {"agree": 4, "disagree": 0}, "on_each_pair's_order": {"agree": 6, "disagree": 0}, "mean_difference": -0.02, "mean_absolute_difference_as_percent_of_the_mean_size": 7.4, "mean_absolute_difference_in_changes_between_members_as_percent_of_their_mean_size": 47.1}, "HSE06-D3(BJ) against r²SCAN+rVV10": {"on_each_member's_sign": {"agree": 4, "disagree": 0}, "on_each_pair's_order": {"agree": 3, "disagree": 0, "too_close_to_tell": 3}, "mean_difference": 0.0825, "mean_absolute_difference_as_percent_of_the_mean_size": 10.3, "mean_absolute_difference_in_changes_between_members_as_percent_of_their_mean_size": 45.0}, "ωB97M-V against r²SCAN+rVV10": {"on_each_member's_sign": {"agree": 2, "disagree": 0}, "on_each_pair's_order": {"agree": 1, "disagree": 0}, "mean_difference": -0.005, "mean_absolute_difference_as_percent_of_the_mean_size": 1.5, "mean_absolute_difference_in_changes_between_members_as_percent_of_their_mean_size": 6.7}, "RPBE against r²SCAN+rVV10": {"on_each_member's_sign": {"agree": 4, "disagree": 0}, "on_each_pair's_order": {"agree": 3, "disagree": 3}, "mean_difference": 0.195, "mean_absolute_difference_as_percent_of_the_mean_size": 26.8, "mean_absolute_difference_in_changes_between_members_as_percent_of_their_mean_size": 190.0}}}]}